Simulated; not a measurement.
{"fragment": "Al(C2H5)2F", "formula": "AlC4H10F", "face": "RuAl(110)", "about": "Part of a network of reactions for the thermal atomic layer deposition of RuAl on itself. The slab was cut from the crystal at rev-vdW-DF2's lattice (a = 2.993 Å), and is 6.3 Å thick, with its lowest 50% of atoms held and Al and Ru outermost. In rev-vdW-DF2 its surface energy is 42% above that of the lowest face that was tried, (100), at chemical potentials midway between those of the film's equilibria with its two neighbouring solids. In rev-vdW-DF2's tests of this slab with Cl, CO and an adatom, a finer k-mesh than the energies' moved an energy of adsorption by up to 0.007 eV (0.4%), a wider cell (where the site was the same) by 0.01 eV (0.6%), and more held layers by 0.05 eV (2.7%), where the percentages are of those energies' mean size. The clean slab has no moment in rev-vdW-DF2, but r²SCAN+rVV10 has a magnetic state that is 1 meV an atom lower, which isn't used.", "method": "Plane-wave PAW DFT. rev-vdW-DF2 made the structures and vibrations, from starts that learned potentials proposed, and r²SCAN+rVV10, optB88-vdW and RPBE are single points on those structures. optB88-vdW is close kin to rev-vdW-DF2, so their agreement shows little, and RPBE has no dispersion, so it binds large fragments too weakly. A star marks what is adsorbed. Each fragment is alone in its cell on a clean face, where a film that grows is crowded and rough. Energies are electronic, with no zero-point energy unless they say so. The slab is Al32Ru32, with its lowest 32 atoms held, in a cell of 1.01 nm² by 25 Å, with a dipole correction. Its k-mesh is 2×2 shifted for structures and 3×3 for energies, which are extrapolated from a Gaussian smearing of 0.2 eV. Each energy had a search for lower electronic states. rev-vdW-DF2's also tested for a magnet, and the other methods have spin only where it found one. Free molecules and solids were relaxed in rev-vdW-DF2 too, in cells and meshes of their own, and each method has one cutoff for them and the slab. Atoms count as bonded within 1.22 times the sum of their covalent radii plus 0.1 Å, and hollows of different stacking aren't told apart. Wavenumbers are with the slab held still, so by the reduced mass the stretch of a bond to one of its atoms is too low, by up to about half where that atom is much the lighter.", "search": "The learned potential PET-MAD relaxed 112 starts, which were made by docking it at random sites. It then tried 96 changes to the lowest. Another learned potential relaxed 144 more starts. DFT relaxed 5 of the proposed structures.", "known_errors": ["Against 9 binding energies of H, O and small molecules on Ru, Rh and Ir, derived from measurements, the mean absolute error was 0.33 eV (29% of the mean size) in rev-vdW-DF2, 0.49 (43%) in r²SCAN+rVV10, 0.33 (29%) in optB88-vdW and 0.29 (25%) in RPBE. In rev-vdW-DF2, all of them were too strong. RPBE's error is mostly that of NH₃ and two alkanes, which it binds too weakly or not at all. In rev-vdW-DF2, 7 differences between them of over 0.2 eV (0.61 on average) were 25% off, and 100% had the right sign. So rev-vdW-DF2 missed our pass mark (0.2 eV and 25%, with differences under 50% off and 85% right in sign). Trends between faces are barely tested. No measured case had a halogen, a precursor or a large ligand, or was on Mo or a compound.", "In all 26 whole reactions that were checked against tabulated enthalpies (of metal halides, carbonyls and RuO₄), all four methods put the way from the gaseous precursor to the film too far uphill, by a mean 1.6 to 1.9 eV a molecule (47% to 57% of the mean size). Their spread doesn't show this error, and how it's shared among the steps is unknown.", "A random 75 early fragments were searched again, about three times as hard and from another seed. In rev-vdW-DF2 that found a state over 0.1 eV lower (3% of a mean formation energy) in 6 of them, by at most 0.8 eV. The larger ones among them had had about 50 to 65 starts on PET-MAD, where later ones have 112."], "first_starts_that_became_something_else_on_PET-MAD": {"Al(C2H5)F* + C2H5*": 3}, "adsorption_energy_eV": {"reaction": "Al(C2H5)2F(g) → Al(C2H5)2F*", "rev-vdW-DF2": -2.05, "r²SCAN+rVV10": -2.36, "optB88-vdW": -2.01, "RPBE": -0.64, "range": "1.72 eV, 97% of their mean size (0.35 eV without RPBE)", "signs": "agree"}, "formation_energy_eV": {"reaction": "Al(solid) + 4 CH4(g) + HF(g) → Al(C2H5)2F* + 3.5 H2(g)", "rev-vdW-DF2": -0.53, "r²SCAN+rVV10": -0.54, "optB88-vdW": -0.75, "RPBE": 1.29, "range": "2.04 eV, 262% of their mean size (0.22 eV without RPBE)", "signs": "differ, but only by RPBE's"}, "desorption": {"about": "Whole, by detailed balance with an ideal gas, assuming that every collision sticks with no barrier, on 15 sites a nm². It may react sooner. The adsorbate's atoms vibrate harmonically on a rigid slab, with imaginary modes and those under 50 cm⁻¹ raised to that, which understates the entropy of what is loosely bound.", "°C": [200, 300, 400], "rev-vdW-DF2_zero_point_change_on_adsorbing_eV": -0.01, "free_energy_of_adsorption_at_10_Pa_eV": {"rev-vdW-DF2": [-0.59, -0.29, 0.01], "r²SCAN+rVV10": [-0.9, -0.6, -0.3], "optB88-vdW": [-0.55, -0.25, 0.05]}, "log10_rate_constant_per_s": {"rev-vdW-DF2": [-2.4, 1.3, 3.9], "r²SCAN+rVV10": [-5.7, -1.4, 1.6], "optB88-vdW": [-2.0, 1.6, 4.2], "range": [3.7, 3.0, 2.6]}, "unbound_at_this_structure_or_too_weakly_bound_for_a_rate_in": ["RPBE"]}, "in_rev-vdW-DF2": {"bonded": "Al to 2 Al and 2 Ru; C to 1 Ru; H to 1 Ru; F to 1 Al", "bonds_to_the_slab_Å": {"Al1–Ru(s)": [2.51, 2.56], "Al1–Al(s)": [2.74, 3.0], "C2–Ru(s)": [2.28], "H6–Ru(s)": [1.99], "F16–Al(s)": [2.01]}, "own_bonds_Å": {"Al1–C2": 2.36, "C2–C5": 1.53, "Al1–C9": 1.98, "C9–C12": 1.53, "Al1–F16": 1.82}, "bader_charge_e": 0.06, "bader_charges_e": {"Al1": 2.12, "C2": -0.32, "C5": 0.02, "C9": -0.64, "C12": 0.03, "F16": -0.94}, "work_function_eV": {"clean": 4.91, "with_it": 4.51}, "d_band_centre_of_the_bonded_atoms_when_clean_eV": -0.83, "largest_move_of_a_slab_atom_Å": 0.2, "wavenumbers_cm-1": "33 56 81 100 113 121 139 186 191 204 226 252 268 281 355 408 496 587 592 616 888 898 928 959 979 988 1152 1186 1203 1294 1308 1360 1382 1394 1395 1429 1448 1451 2518 2741 2884 2899 2913 2934 2940 2959 2970 3003", "poses_and_their_eV_above_it_on_the_structures_mesh": [["Al to 2 Al and 2 Ru; C to 1 Ru; H to 1 Ru; F to 1 Al", 0.0], ["Al to 1 Al and 2 Ru; C to 1 Ru", 0.0], ["Al to 1 Al and 2 Ru; C to 1 Ru", 0.07], ["Al to 1 Al and 2 Ru; F to 1 Al", 0.1]], "structure_Å": "Al1 0.00 0.00 2.02; C2 1.54 1.76 2.31; H3 0.91 1.41 3.18; H4 2.48 1.21 2.47; C5 1.78 3.23 2.65; H6 2.54 3.74 1.97; H7 2.27 3.35 3.64; H8 0.87 3.83 2.65; C9 -1.18 0.00 3.62; H10 -1.78 -0.92 3.59; H11 -0.53 -0.09 4.51; C12 -2.08 1.23 3.73; H13 -1.51 2.17 3.75; H14 -2.78 1.31 2.87; H15 -2.71 1.21 4.63; F16 1.42 -1.13 2.15; Al(s) -1.73 1.36 -0.02; Al(s) 1.69 -1.08 0.16; Ru(s) -0.96 -1.12 -0.08; Ru(s) 0.85 1.45 0.16; Ru(s) 2.56 3.81 -0.01"}, "run_times": ["a search for a fragment's poses with the learned potential PET-MAD (80 atoms): 489 s on 16 vCPUs (Intel Xeon).", "relaxations with a learned potential, and not DFT (80 atoms): 41 s on one shared H100.", "rev-vdW-DF2 relaxation of a slab, 6 runs (64 to 80 atoms): 22 to 257 s each on 16 vCPUs (AMD EPYC, Intel Xeon).", "rev-vdW-DF2 single point on a slab, with a search for lower electronic states, 4 runs (64 to 80 atoms): 15 to 615 s each on 16 vCPUs (AMD EPYC, Intel Xeon).", "r²SCAN+rVV10 single point on a slab, with a search for lower electronic states, 2 runs (64 to 80 atoms): 202 to 379 s each on 16 vCPUs (Intel Xeon).", "optB88-vdW single point on a slab, with a search for lower electronic states, 2 runs (64 to 80 atoms): 29 to 85 s each on 16 vCPUs (AMD EPYC, Intel Xeon).", "RPBE single point on a slab, with a search for lower electronic states, 2 runs (64 to 80 atoms): 24 to 38 s each on 16 vCPUs (AMD EPYC).", "rev-vdW-DF2 force constants of an adsorbate by finite differences in the DFT code, 3 runs (80 atoms): 385 to 1,310 s each on 16 vCPUs (Intel Xeon)."]}